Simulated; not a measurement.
{"formula": "BiAlO3", "space_group": "R-3", "property": "lattice thermal conductivity", "of": {"temperature_K": 600}, "method": {"name": "the phonons' Boltzmann equation with three-phonon, four-phonon and isotope scattering, and wave-like tunnelling between branches, on forces from r²SCAN+rVV10", "program": "The DFT code, phono3py 4.13 and FourPhonon 1.3, with our own scripts for the force constants", "known_error": "In our test of r²SCAN+rVV10 near 300 K on 14 crystals of layers or chains, and none of molecules, it was typically a factor of 1.4 from the measured value, and mostly too high."}, "notes": ["The crystal is taken as perfectly ordered, and any mixing of its elements on one kind of site, as in a solid solution, would usually lower the conductivity, and greatly if their masses differ widely.", "The conductivity is a mean over directions, for the perfect lattice as it is at 0 K, whether or not that survives to this temperature.", "The force constants were fitted to the forces in 142 randomly displaced supercells, with Born charges found by perturbation theory with r²SCAN.", "Across weak bonds the value is the least sure: in three layered crystals, other random supercells moved it by 11 to 24%, and the ratio of the best direction to the worst by up to 37%.", "The strongest bonds set the cubic forces' share, which says little of a loosely held atom.", "The carriers' medians are weighted by the heat that each mode carries, and that of the free path needn't be the product of the other two. These medians follow whichever modes still carry the heat, so more scattering can raise them.", "The carriers' speed along a direction is only its part that way, and the figures that name no direction are of the mean.", "Branches are counted from the lowest at each wavevector.", "The phonons' mesh has 1,089 wavevectors, and a listed mode's share of the heat is that of all its equivalent wavevectors together. The modes nearest Γ also stand for the longer waves that the mesh misses, so their shares, and those of the lowest frequencies, depend on the mesh.", "Tunnelling between branches is in the conductivity, and is left out of the shares of the heat and of the medians.", "Wavevectors q are in the reciprocal axes of the conventional cell.", "The vibrations are calculated without spin–orbit coupling, which can shift them with such heavy atoms.", "The remaining notes are on the crystal's structure and ground state.", "Without spin–orbit coupling, a wide gap in r²SCAN+rVV10 of an oxide of Bi is typically within about 10% of the measured edge of absorption."], "caution": "Some of these results are doubtful; see the notes after them.", "values": {"conductivity_W_per_m_K": 6.1, "conductivity_by_axis_W_per_m_K": {"a": 8.3, "b": 8.3, "c": 1.7}, "isotopically_pure_conductivity_W_per_m_K": 6.1, "conductivity_in_100_nm_grains_W_per_m_K": 4.1, "conductivity_by_axis_within_one_100_nm_grain_W_per_m_K": {"a": 5.7, "b": 5.7, "c": 0.84}, "frequency_below_which_heat_is_carried_in_100_nm_grains_cm-1": {"50%": 64, "90%": 337}, "percent_of_heat_by_the_lowest_three_branches_in_100_nm_grains": 66, "lattice_thermal_diffusivity_mm2_per_s": 2.3, "isochoric_heat_capacity_MJ_per_m3_K": 2.69, "heat_carriers": {"median_free_path_nm": 37, "median_speed_km_per_s": 2.6, "median_lifetime_ps": 13, "percent_of_heat_capacity_that_carries_half_the_heat": 0.93}, "heat_carriers_along_the_best_direction": {"median_speed_km_per_s": 2.2, "median_lifetime_ps": 11, "percent_of_heat_capacity_that_carries_half_the_heat": 0.71}, "heat_carriers_along_the_worst_direction": {"median_speed_km_per_s": 1.9, "median_lifetime_ps": 77, "percent_of_heat_capacity_that_carries_half_the_heat": 0.02}, "frequency_below_which_heat_is_carried_cm-1": {"50%": 45, "90%": 302}, "percent_of_heat_by_frequency_cm-1": {"0 to 50": 56, "50 to 100": 21, "100 to 150": 4, "150 to 200": 4, "200 to 250": 2, "250 to 300": 4, "300 to 350": 4, "350 to 400": 2, "over 400": 4}, "percent_of_heat_by_branch": {"1": 18, "2": 24, "3": 36, "4": 1, "5": 1, "6": 1, "7 to 30": 19}, "modes_that_carry_the_most_heat": [{"branch": 3, "at": "q = (1/11, 0, 0)", "equivalent_wavevectors": 6, "frequency_cm-1": 39, "speed_km_per_s": 5.2, "lifetime_ps": 44, "percent_of_heat": 7.0}, {"branch": 2, "at": "q = (1/11, 0, 0)", "equivalent_wavevectors": 6, "frequency_cm-1": 24, "speed_km_per_s": 3.3, "lifetime_ps": 62, "percent_of_heat": 3.9}, {"branch": 3, "at": "q = (0, 1/11, 1/3)", "equivalent_wavevectors": 6, "frequency_cm-1": 40, "speed_km_per_s": 4.9, "lifetime_ps": 33, "percent_of_heat": 3.8}, {"branch": 3, "at": "q = (1/11, 0, 1/3)", "equivalent_wavevectors": 6, "frequency_cm-1": 42, "speed_km_per_s": 5.0, "lifetime_ps": 32, "percent_of_heat": 3.7}, {"branch": 3, "at": "q = (0, 0, 1/3)", "equivalent_wavevectors": 2, "frequency_cm-1": 11, "speed_km_per_s": 1.9, "lifetime_ps": 570, "percent_of_heat": 3.5}, {"branch": 2, "at": "q = (1/11, 0, 1/3)", "equivalent_wavevectors": 6, "frequency_cm-1": 24, "speed_km_per_s": 3.0, "lifetime_ps": 55, "percent_of_heat": 2.4}, {"branch": 2, "at": "q = (0, 1/11, 1/3)", "equivalent_wavevectors": 6, "frequency_cm-1": 27, "speed_km_per_s": 3.2, "lifetime_ps": 49, "percent_of_heat": 2.4}, {"branch": 3, "at": "q = (0, 1/11, 2/3)", "equivalent_wavevectors": 6, "frequency_cm-1": 43, "speed_km_per_s": 4.3, "lifetime_ps": 22, "percent_of_heat": 1.5}], "heat_capacity_weighted_anharmonic_linewidth_percent_of_frequency": 2.9, "cubic_forces_at_classical_thermal_displacements_percent_of_harmonic": 19, "four_phonon_percent_of_heat_carrying_phonons_scattering": 4, "tunnelling_percent_of_conductivity": 6}, "structure": {"cell": {"a": 4.976, "c": 19.699}, "sites": [["Bi", "6c", 0, 0, 0.1037], ["Al", "6c", 0, 0, 0.3335], ["O", "18f", 0.0002, 0.3655, 0.9472]], "relaxed_in": "r²SCAN+rVV10", "starting_structure": "a calculated one from the Open Quantum Materials Database"}, "ground_state": {"method": "r²SCAN+rVV10", "program": "dft", "energy_above_hull_meV_per_atom": 64, "magnetic_order": "none"}, "notes_on_the_results": {"notes": ["The conductivity would be 5% higher without four-phonon scattering, and 6% lower in the relaxation-time approximation.", "Our own correction for the longest sound waves, which phono3py's mesh samples poorly, gives 12% of the conductivity.", "The grains' walls are taken to scatter every phonon. The conductivity in grains includes 0.38 W/(m K) of tunnelling, which was calculated again with the walls' scattering added to the modes' widths. The values by axis within one grain include tunnelling.", "Tunnelling isn't calculated again for the mean values without four-phonon scattering and with one isotope of each element, but is held at 0.39 W/(m K).", "By the fitted force constants, the lowest optical mode at Γ is 111 cm⁻¹, moving the atoms mostly perpendicular to c, with 96% of its kinetic energy on Bi; and the lowest mode of the waves that double the cell, at q = (0, 0, 3/2), is 34 cm⁻¹, moving the atoms mostly perpendicular to c, with 73% of its kinetic energy on Bi and 17% on O. Under 40 cm⁻¹ the fit can be off by tens of cm⁻¹, and can hide a weak instability. A mode can be low because its atoms are heavy, so these shares needn't show which atom is held most loosely.", "A separate calculation of its harmonic spectrum, by frozen waves, found no imaginary mode at its own wavevectors.", "The remaining notes are on the crystal's structure and ground state.", "Another structure of this formula, a measured one (COD 4002369) in space group R3c, lies 34 meV per atom below the crystal."]}, "run_times": {"this_property": ["Drawing of randomly displaced supercells: 2 s on 4 vCPUs (AMD EPYC).", "r²SCAN+rVV10 single point, 98 runs: from 6 s (30 atoms, 6 k-points) to 27 s (40 atoms, 2×2×2 k-mesh) on 4 vCPUs, summing to 22 min.", "r²SCAN+rVV10 single point, 48 runs (50 atoms): from 4 s to 12 s (both of those: 6 k-points) on 16 vCPUs, summing to 6.0 min.", "r²SCAN DFPT permittivity and Born charges with their ground state (10 atoms, 81 k-points, further k-points of its own for the field's response): 9 s on 16 vCPUs (AMD EPYC).", "phono3py and FourPhonon, phonon Boltzmann transport with three-phonon scattering and randomly sampled four-phonon processes, after a fit of force constants to given forces (10 atoms, 1,089 three-phonon q-points): 3.5 min on 16 vCPUs (Intel Xeon).", "Together these used 4.0 vCPU-hours."]}}